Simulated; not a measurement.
{"formula": "Y2(CN2)3", "space_group": "C2/m", "property": "surface energy and band edges", "of": {"face": "(1 0 0)", "termination": "N, with C at 0.26 Å beneath it as cut"}, "method": {"name": "r²SCAN on a slab, with HSE06 for the band edges that are marked so", "program": "dft", "known_error": "In our tests on ten faces, ionisation energies were on average 0.4 eV off in HSE06 and 0.8 in r²SCAN, and up to 1.1 and 1.7 too low (MgO), and seven faces' affinities 0.3 and 0.4 eV off on average, and up to 0.9 and 1.2; the surface energy is untested."}, "notes": ["The band edges are the crystal's own, and leave out the face's states in the gap.", "The cut breaks 10.1 Y–N (2.51 Å) bonds per nm², for the two new faces together.", "The slab is bare and stoichiometric. A learned potential (PET-OMat) chose its cut and starting positions, from which r²SCAN relaxed it, with its middle held. A reconstruction may have been missed.", "The remaining notes are on the crystal's structure and ground state.", "The gap in r²SCAN is typically 20 to 30% too narrow, by our tests."], "structure": {"cell": {"a": 14.299, "b": 3.779, "c": 5.219, "beta": 95.94}, "sites": [["Y", "4i", 0.1342, 0, 0.5704], ["C", "2a", 0, 0, 0], ["C", "4i", 0.3284, 0, 0.9057], ["N", "4i", 0.0119, 0, 0.2354], ["N", "4i", 0.31, 0, 0.6682], ["N", "4i", 0.3434, 0, 0.1376]], "relaxed_in": "r²SCAN", "starting_structure": "a calculated one from the Materials Cloud three-dimensional crystals database, as copied in the data set Massive Atomic Diversity", "slab": {"atoms": 33, "thickness_A": 21.3, "surface_cell": {"a": 3.78, "b": 5.22, "gamma": 90.0}}}, "values": {"surface_energy_J_per_m2": 0.47, "ionisation_energy_eV": 5.81, "electron_affinity_eV": 3.03, "ionisation_energy_hse06_eV": 6.3, "electron_affinity_hse06_eV": 2.73, "gap_at_face_eV": 2.58, "filled_surface_states_above_valence_top_eV": 0.2, "tensile_surface_stress_averaged_over_directions_N_per_m": 1.8, "outer_atoms_move_out_from_slab_middle_A": {"N": -0.09}}, "ground_state": {"method": "r²SCAN", "program": "dft", "energy_above_hull_meV_per_atom": 0, "magnetic_order": "none"}, "run_times": {"this_property": ["The learned potential PET-OMat, first guess at the structure, which DFT may not use (11 atoms): 13 s on 4 vCPUs (AMD EPYC).", "The learned potential PET-OMat, screening and relaxations of candidate slabs, 3 runs (at most 128 atoms): from 78 s (1 face) to 8.4 min (14 faces) on 16 vCPUs (AMD EPYC), summing to 11 min.", "r²SCAN relaxation in a fixed cell, 6 runs (cell with vacuum): from 12 s (22 atoms, 20 k-points, 4 steps) to 5.3 min (99 atoms, 8 k-points, 10 steps) on 16 vCPUs (AMD EPYC), summing to 9.4 min.", "r²SCAN single point, 7 runs: from 6 s (11 atoms, 84 k-points) to 66 s (66 atoms, 3 k-points, cell with vacuum) on 4 vCPUs (AMD EPYC), summing to 3.4 min.", "r²SCAN single point, 5 runs (cell with vacuum): from 6 s (33 atoms, 24 k-points) to 95 s (99 atoms, 8 k-points) on 16 vCPUs (AMD EPYC), summing to 2.8 min.", "r²SCAN single point with band energies, 3 runs (cell with vacuum): from 11 s (33 atoms, 24 k-points, bands at 33 k-points) to 4.2 min (99 atoms, 8 k-points, bands at 22 k-points) on 16 vCPUs, summing to 5.5 min.", "r²SCAN single point with band energies, 2 runs (11 atoms, bands at 1 k-point): 3 s (48 k-points) and 9 s (72 k-points) on 4 vCPUs (AMD EPYC).", "HSE06 single point with band energies (11 atoms, 72 k-points, bands at 3 k-points): 27 s on 16 vCPUs (AMD EPYC).", "HSE06 single point, 3 runs (cell with vacuum): from 37 s (22 atoms, 12 k-points) to 3.8 min (66 atoms, 3 k-points) on 16 vCPUs (AMD EPYC), summing to 6.4 min.", "Together these used 9.9 vCPU-hours.", "These runs were for 3 cuts of its faces together."]}}